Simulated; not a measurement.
{"material": "amorphous Bi₇₀Al₃₀ oxide", "family": "optical oxide films and glasses", "design": {"base": "Bi", "second": "Al", "second_percent": 30, "third": null, "third_percent": 0, "fourth": null, "fourth_percent": 0}, "nominal_atomic_percent": {"Al": 12.0, "Bi": 28.0, "O": 60.0}, "method": "One cell of this glass, which learned potentials quenched from the melt and DFT then relaxed. One cell's values scatter about the glass's. Springs kept the hot anions from pairing. So fast a quench leaves more disorder than a real glass has, and the composition may really crystallise or unmix. VASP then calculated the cells in r²SCAN+rVV10 at one k-point, without spin. A cell counts as relaxed if no force is over 0.15 eV/Å. A learned potential proposes how the ions follow a strain or a field, and directions in which it slides are pinned. That can leave one cell's modulus a fifth too high. The moduli are Voigt's averages, an upper bound. Neighbours are counted within 1.32 times the cation's usual distance to its three nearest anions, and their means are over the cations. The mean bond length averages each kind of bond's median. The formation energy is from the elements' crystals and molecules, whose runs had their own cutoff and k-meshes, with no correction. The electrons' responses are plain r²SCAN's. The spectrum is of independent electrons on a finer mesh, with the empty bands raised by HSE06's shift. Tauc's line is fitted where α is 30,000 to 200,000 per cm, and no gap is given where it ends well below the cells' lowest transitions. The index is at 633 nm, from ε∞ in a finite field, with that spectrum's dispersion.", "check_against_measurements": {"summary": "Against measurements on dense films and bulk glasses of oxides and oxynitrides, this method's mean error, and its root-mean-square error in a change, were: density 1% low and 5% (45 cases); Young's modulus 18% low and 21% (29 cases); index 1% high and 3% (34 cases); dielectric constant κ 3% low and 37% (76 cases); Tauc gap 13% low and 23% (31 cases, and 1 with no value). Over amorphous materials of all sorts, they were 1% high and 2% for 50 bond lengths, and 1% high and 13% for 53 coordination numbers. No formation energy or thermal conductivity was compared.", "properties": {"density": {"bar": "met", "least_change_taken_as_resolved": "12%"}, "Young's modulus": {"bar": "missed, with an error in a change of 21% (23% among films), against a bar of 11% and 64% for predicting no change", "least_change_taken_as_resolved": "26%"}, "refractive index": {"bar": "missed, with an error in a change of 4.1% among films, against a bar of 3.5% and 19% for predicting no change", "least_change_taken_as_resolved": "7%"}, "dielectric constant κ": {"bar": "missed, with an error in a change of 37% (45% among films), against a bar of 15% and 90% for predicting no change", "least_change_taken_as_resolved": "57%"}, "Tauc gap": {"bar": "missed, with an error in a change of 23%, against a bar of 9% and 39% for predicting no change", "least_change_taken_as_resolved": "26%"}, "mean bond length": {"bar": "missed, with an error in a change of 2.7% among films, against a bar of 2% and 22% for predicting no change", "least_change_taken_as_resolved": "4%"}, "mean coordination number": {"bar": "missed, with an error in a change of 13% (15% among films), against a bar of 10% and 69% for predicting no change", "least_change_taken_as_resolved": "17%"}}}, "atoms_in_the_cell": {"Al": 12, "Bi": 28, "O": 60}, "density_g_per_cm3": 7.247, "youngs_modulus_gpa": 51.613, "mean_coordination": 4.8, "mean_bond_length_angstrom": 2.156, "formation_energy_ev_per_atom": -1.855, "bulk_modulus_gpa": 33.16, "shear_modulus_gpa": 20.802, "hse06_gap_between_levels_at_gamma_ev": 3.223, "failures": ["It gave no response to a field. Its Born charges missed their sum rule by over 0.1 e an atom, as a stalled run's can, and it is left out."], "structure_from_the_learned_potential": {"cubic_cell_side_angstrom": 11.958, "positions_angstrom": {"Al": [[6.787, 4.769, 11.23], [10.535, 7.325, 9.442], [4.21, 10.31, 3.791], [4.03, 4.774, 9.398], [3.38, 2.378, 7.136], [3.441, 8.208, 1.439], [11.062, 3.909, 1.762], [0.067, 2.985, 7.375], [1.211, 5.527, 8.818], [6.404, 11.046, 11.157], [10.993, 9.884, 7.909], [9.708, 0.735, 7.699]], "Bi": [[1.745, 5.494, 2.981], [9.659, 2.748, 4.961], [1.989, 9.132, 6.29], [3.566, 11.504, 0.525], [0.203, 0.901, 0.757], [1.383, 0.497, 8.88], [6.735, 8.62, 5.152], [5.212, 7.664, 9.743], [0.844, 0.566, 4.343], [3.669, 5.727, 6.363], [5.564, 1.813, 9.734], [7.951, 5.998, 7.361], [8.087, 2.082, 0.772], [9.275, 6.226, 0.39], [10.533, 3.255, 10.238], [2.277, 3.653, 11.923], [1.966, 9.246, 10.149], [0.942, 9.106, 3.051], [9.206, 6.41, 4.092], [4.429, 11.016, 7.612], [9.138, 10.927, 4.651], [11.53, 6.633, 6.631], [9.491, 11.324, 10.981], [6.238, 0.935, 4.639], [5.564, 5.368, 2.589], [3.619, 2.546, 3.681], [6.751, 8.766, 1.723], [7.81, 9.938, 8.482]], "O": [[5.616, 10.153, 0.516], [2.044, 7.261, 1.865], [7.299, 10.589, 5.837], [8.505, 7.586, 6.12], [2.283, 11.231, 7.359], [0.37, 2.662, 11.102], [0.661, 4.612, 1.338], [3.165, 9.055, 11.905], [8.771, 1.729, 6.614], [4.155, 6.421, 8.458], [6.799, 4.944, 1.015], [1.696, 5.784, 7.079], [9.996, 4.195, 0.336], [3.962, 4.004, 7.666], [8.252, 9.07, 3.677], [2.345, 11.275, 10.661], [5.462, 5.385, 10.301], [5.125, 0.505, 11.343], [10.708, 6.959, 11.101], [3.923, 9.807, 5.442], [7.991, 0.394, 3.531], [6.714, 7.967, 8.316], [11.627, 8.761, 6.708], [3.697, 9.288, 8.847], [0.627, 11.541, 2.49], [10.853, 0.797, 4.862], [10.184, 4.757, 3.0], [8.861, 0.182, 9.185], [0.2, 10.629, 9.006], [3.045, 9.561, 2.644], [1.411, 7.742, 4.628], [4.073, 3.158, 10.275], [5.993, 11.015, 9.362], [9.985, 8.947, 9.027], [3.917, 1.136, 8.337], [4.583, 0.041, 3.523], [0.228, 7.016, 8.772], [3.364, 4.566, 1.916], [1.11, 10.42, 4.816], [7.828, 9.896, 10.709], [7.692, 0.14, 11.918], [8.129, 5.777, 10.711], [5.703, 2.698, 3.417], [3.267, 4.455, 4.659], [4.068, 1.861, 5.643], [9.845, 6.247, 8.189], [0.079, 4.213, 8.643], [11.299, 3.576, 5.928], [7.204, 6.623, 3.428], [2.266, 1.541, 0.849], [7.152, 3.029, 11.079], [10.049, 11.079, 7.067], [9.815, 1.577, 11.578], [11.126, 1.677, 8.252], [4.991, 7.372, 1.614], [1.643, 2.264, 7.175], [5.671, 9.456, 3.337], [11.376, 2.228, 2.152], [2.4, 5.217, 10.018], [8.706, 4.959, 5.574]]}}, "structure_relaxed_by_dft": {"cubic_cell_side_angstrom": 11.781, "positions_angstrom": {"Al": [[6.78, 4.603, 11.075], [10.34, 7.29, 9.389], [4.132, 10.191, 3.551], [3.964, 4.702, 9.384], [3.35, 2.396, 7.041], [3.381, 7.971, 1.267], [10.948, 3.757, 1.796], [0.035, 3.041, 7.27], [1.153, 5.449, 8.839], [6.315, 10.845, 10.889], [10.835, 9.879, 7.799], [9.513, 0.765, 7.542]], "Bi": [[1.688, 5.361, 3.121], [9.39, 2.93, 4.932], [2.04, 9.004, 6.12], [3.62, 11.483, 0.581], [0.142, 0.718, 0.636], [1.339, 0.612, 8.843], [6.617, 8.58, 4.92], [5.179, 7.597, 9.744], [0.637, 0.689, 3.996], [3.639, 5.746, 6.42], [5.612, 1.856, 9.523], [7.748, 5.987, 7.327], [7.952, 1.772, 0.899], [9.172, 6.069, 0.507], [10.28, 3.057, 10.108], [2.262, 3.529, 0.052], [1.995, 9.113, 9.812], [0.845, 8.916, 2.951], [9.086, 6.462, 4.057], [4.39, 10.954, 7.443], [9.132, 10.836, 4.433], [11.391, 6.582, 6.554], [9.426, 10.846, 10.755], [6.23, 0.934, 4.502], [5.503, 5.207, 2.622], [3.559, 2.504, 3.622], [6.671, 8.563, 1.504], [7.682, 9.805, 8.169]], "O": [[5.392, 9.812, 0.228], [2.056, 7.1, 1.997], [7.2, 10.604, 5.524], [8.411, 7.546, 6.011], [2.173, 10.92, 7.424], [0.38, 2.453, 10.916], [0.685, 4.513, 1.361], [3.099, 8.242, 11.363], [8.492, 1.831, 6.607], [3.87, 6.411, 8.569], [6.764, 4.818, 1.03], [1.625, 5.626, 7.075], [9.942, 4.046, 0.346], [3.965, 3.98, 7.648], [8.279, 8.955, 3.532], [2.287, 11.081, 10.664], [5.501, 5.255, 10.099], [5.223, 0.586, 11.196], [10.476, 7.16, 11.1], [4.0, 9.638, 5.199], [7.966, 0.498, 3.247], [6.539, 7.841, 8.063], [11.625, 8.766, 6.712], [3.87, 9.23, 8.739], [11.737, 11.154, 2.491], [10.666, 0.971, 4.999], [10.081, 4.616, 3.035], [8.758, 0.123, 9.064], [11.708, 10.755, 9.051], [2.993, 9.473, 2.325], [1.182, 7.503, 4.611], [4.058, 3.092, 10.246], [5.966, 11.066, 9.096], [9.805, 8.906, 8.874], [3.798, 1.146, 8.26], [4.482, 0.126, 3.327], [0.225, 6.956, 8.78], [3.364, 4.436, 1.981], [1.292, 10.291, 4.591], [7.624, 9.602, 10.379], [7.645, 11.612, 0.088], [8.128, 5.619, 10.562], [5.644, 2.744, 3.264], [3.277, 4.452, 4.703], [4.124, 1.819, 5.603], [9.669, 6.219, 8.132], [11.779, 4.151, 8.657], [11.035, 3.812, 5.928], [7.123, 6.669, 3.282], [2.215, 1.393, 1.096], [7.155, 2.865, 10.915], [9.8, 10.927, 6.857], [9.756, 1.324, 11.559], [10.95, 1.682, 8.082], [4.948, 7.202, 1.538], [1.609, 2.32, 7.029], [5.665, 9.449, 3.089], [11.323, 2.069, 2.191], [2.31, 5.029, 10.044], [8.369, 4.958, 5.421]]}}, "run_times": ["melt and quench on the learned potential PET-MAD-S 1.6 (with VASP's single points, to correct its pressure), 6 runs (100 atoms): 8,873 to 10,159 s each on 4 vCPUs (AMD EPYC).", "r²SCAN+rVV10 relaxation in VASP, 6 runs (100 atoms): 693 to 2,883 s each on 16 vCPUs (AMD EPYC).", "r²SCAN response to a field in VASP, 3 runs (100 atoms): 1,567 to 6,655 s each on 16 vCPUs (AMD EPYC, Intel Xeon).", "a step, with no result, 3 runs: 2,841 to 4,967 s each on 16 vCPUs (AMD EPYC).", "r²SCAN+rVV10 elastic constants in VASP, 6 runs (100 atoms): 782 to 1,727 s each on 16 vCPUs (AMD EPYC, Intel Xeon).", "HSE06 levels in VASP, 4 runs (100 atoms): 198 to 328 s each on 16 vCPUs (AMD EPYC).", "r²SCAN optical spectrum in VASP, 4 runs (100 atoms): 393 to 1,004 s each on 16 vCPUs (AMD EPYC, Intel Xeon).", "r²SCAN response to a field in VASP, with no result: 9,756 s on 16 vCPUs (AMD EPYC)."]}